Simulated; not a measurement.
{"material": "amorphous SiO₂/largely crystalline HfO₂ with an oxide layer of 75% Ga and 25% Pr", "family": "dipole layers between amorphous silica and largely crystalline hafnia", "design": {"dopant": "Ga", "codopant": "Pr", "share": 25}, "added_cations_1e14_per_cm2": {"Ga": 5.44, "Pr": 1.81}, "method": "Learned potentials made this structure. NEP89 quenched the two films, and PET-MAD relaxed them, and then, with every mass set to 25 u, melted the middle of the stack at 5000 K, held it at 3200 K for 4.5 ps, cooled it to 1400 K in 9 ps and then to 100 K, and relaxed it. r²SCAN in our DFT code at 500 eV (PAW, Γ point, dipole correction) then relaxed it for up to 12 steps, towards 0.12 eV/Å. Atoms tagged 0 stayed where the potentials put them, and those tagged 2 moved as one body. The undoped stacks' and crystalline oxides' values were calculated beforehand in our DFT code, with the same PAW files. A threshold shift is the vacuum step of a blank, which is the same stack with a layer of HfO₂, less this stack's. The learned potential is poor for open 4f shells, so it melted La in place of Pr, and only the DFT relaxation tells the two apart. There Pr is trivalent, with its 4f electrons held in the core, so their levels are left out of the gap.", "check_against_measurements": "This method missed its check: for six elements, differences between mean shifts were 0.32 V off, where 0.25 was allowed and predicting no change gives 0.44. That supports a large change's direction, and not its size. The other quantities are unchecked. No measured shift was compared for Ga. No measured shift was compared for Pr.", "limits": "There is no silicon channel, gate metal or fixed charge, and the layer was put at the interface by hand. The potentials have no explicit long-range electrostatics. PET-MAD's energies favour large dipoles more than r²SCAN's do, so it probably exaggerates differences between layers. The slab's free faces can set its gap. The melt's height is fixed by an assumed volume for each oxide, which the added thickness mostly repeats.", "note": "This is one small glass. Its step scatters from glass to glass by 0.6 to 1.2 V, depending on the layer, so only the mean of many is a prediction. A state's shares are as our DFT code divides it among the atoms, and another division would give other shares.", "caution": "Some of these results are doubtful; see the notes after them.", "zero_of_the_shifts": "The blank only adds HfO₂ to HfO₂, which should shift nothing, yet its vacuum step lies 0.26 ± 0.05 V from that of the stack with no layer, for an unknown cause. So the zero of these shifts is unsure by about that much, and those from the blank were mostly more negative than the measured ones. This layer's mean shift is negative from the blank and positive from the stack with no layer, so the calculation doesn't show which way it moves a threshold.", "threshold_shift_of_all_cells_V": {"mean": -0.034, "standard_error": 0.068, "cells": 127, "mean_from_the_stack_with_no_layer": 0.227}, "r2SCAN": {"vacuum_step_hafnia_less_silica_eV": -0.776, "slab_gap_eV": 3.988, "highest_filled_state_shares": {"O": 0.95, "Si": 0.0, "Hf": 0.01, "Ga": 0.02, "Pr": 0.02}, "lowest_empty_state_shares": {"O": 0.58, "Si": 0.02, "Hf": 0.08, "Ga": 0.29, "Pr": 0.02}, "threshold_shift_V": -1.152, "largest_force_left_eV_per_angstrom": 0.08, "dopants": {"Ga": {"effective_coordination_number": 3.7, "oxygen_bond_angstrom": 1.843, "share_of_its_oxygens_on_Si": 0.28, "share_of_its_oxygens_on_Hf": 0.61}, "Pr": {"effective_coordination_number": 4.91, "oxygen_bond_angstrom": 2.383, "share_of_its_oxygens_on_Si": 0.22, "share_of_its_oxygens_on_Hf": 0.56}}, "Si_O_Si_bridges": 45, "oxygens_on_one_Si": 6, "O_O_bonds": 0}, "structure_from_the_learned_potentials": {"cell_angstrom": [10.5, 10.5, 29.0], "elements": "O O O O Si O O Si Si Si O O Si O O O O Si Si O O O O O Si Si O Si O O O O O Si Si Si O Si Si Si Si O O O O O O Si O O O O O O O O O O Si Si Si O O Si O O Si O O O Si O O O O O Hf O O Hf O O O O Hf O O O O O O O Hf O Hf O Hf O O Hf O O Hf Hf Hf Hf O Hf Hf O O Hf O O Hf O O O O O O Hf Hf O Hf O O O O O Hf Hf Hf O O Hf O Hf O O Hf O O O O O Ga Pr Ga O O O O Ga O Ga Ga Ga O O Pr O O O", "tags": "10110100000110001001000101100101011111111000110110010101111011101001000121111222212212211111221112221112111221121212212121112112121222221221122211111111111111111111", "positions_angstrom": [[5.298, 2.643, 14.35], [8.428, 9.501, 7.526], [1.218, 2.39, 9.74], [2.07, 6.934, 10.455], [6.46, 1.243, 6.05], [8.436, 8.186, 12.398], [7.334, 5.438, 5.767], [0.918, 10.482, 6.564], [5.293, 10.36, 8.294], [8.407, 6.592, 6.225], [3.147, 2.494, 6.133], [9.428, 4.756, 13.088], [7.171, 8.08, 11.452], [2.041, 4.934, 6.103], [6.105, 4.55, 8.016], [6.341, 0.931, 7.642], [5.05, 10.306, 9.867], [0.314, 2.493, 8.376], [7.405, 8.448, 8.222], [1.778, 9.772, 10.162], [0.814, 1.424, 7.286], [8.409, 8.034, 5.394], [5.873, 8.886, 7.833], [4.626, 5.234, 10.271], [0.693, 5.272, 6.971], [5.126, 10.35, 11.459], [5.491, 1.317, 11.984], [3.574, 0.929, 6.178], [9.287, 2.164, 8.77], [5.414, 2.832, 9.876], [3.861, 0.274, 7.654], [3.692, 10.022, 12.127], [2.281, 0.068, 5.666], [0.442, 9.38, 9.312], [2.164, 7.191, 12.046], [0.207, 4.978, 12.159], [7.127, 3.407, 11.957], [0.695, 6.549, 9.698], [9.007, 1.262, 10.08], [5.197, 4.228, 14.374], [2.119, 10.025, 11.72], [7.872, 6.982, 7.717], [10.147, 10.115, 5.615], [5.003, 0.852, 5.38], [6.113, 9.232, 12.069], [10.34, 7.918, 9.63], [0.218, 3.897, 7.635], [6.396, 2.306, 11.075], [1.562, 0.997, 12.083], [9.927, 5.966, 6.2], [1.153, 6.205, 8.198], [6.309, 6.688, 11.639], [7.592, 0.254, 5.389], [1.655, 8.677, 12.516], [3.555, 4.084, 8.143], [7.442, 1.239, 10.38], [3.767, 7.015, 12.291], [4.757, 4.826, 12.94], [0.826, 2.236, 11.331], [6.264, 4.364, 6.385], [4.89, 5.916, 11.731], [9.753, 10.362, 9.8], [10.413, 5.419, 10.58], [4.898, 4.13, 9.057], [9.726, 1.936, 11.38], [6.743, 2.852, 5.935], [3.355, 4.049, 6.518], [1.11, 3.611, 12.101], [0.94, 9.397, 7.768], [4.732, 4.597, 5.829], [8.635, 9.6, 5.917], [7.416, 8.403, 9.86], [4.525, 9.452, 21.805], [8.366, 9.478, 17.973], [0.152, 1.625, 16.763], [8.25, 4.195, 20.001], [7.395, 6.164, 16.131], [7.294, 0.706, 23.565], [1.996, 9.45, 21.599], [0.754, 2.452, 23.187], [7.294, 7.708, 23.576], [4.307, 4.666, 15.688], [7.294, 4.201, 23.571], [4.85, 4.206, 23.613], [4.237, 0.616, 18.077], [4.85, 7.7, 23.616], [4.529, 2.454, 21.8], [8.388, 7.771, 19.974], [8.396, 0.706, 19.967], [6.758, 4.798, 14.634], [5.831, 5.902, 17.591], [3.138, 2.491, 17.975], [5.999, 2.453, 23.194], [9.772, 9.452, 21.808], [4.453, 4.063, 17.938], [5.874, 7.639, 19.606], [7.163, 2.475, 19.466], [4.852, 0.705, 23.616], [7.245, 5.961, 21.616], [5.997, 9.452, 23.197], [0.578, 7.75, 19.78], [3.14, 7.562, 19.902], [9.623, 0.591, 18.306], [0.749, 5.953, 23.19], [1.855, 2.586, 19.551], [1.721, 9.451, 19.538], [0.438, 9.517, 17.799], [3.411, 7.703, 22.084], [5.993, 5.954, 23.197], [0.699, 4.132, 19.365], [0.652, 0.85, 19.574], [8.658, 7.704, 22.098], [3.14, 0.295, 16.128], [7.244, 9.454, 21.612], [7.048, 5.863, 19.496], [4.528, 5.955, 21.797], [10.106, 4.206, 23.618], [8.352, 2.185, 17.809], [2.047, 7.706, 23.563], [3.225, 4.221, 19.921], [9.774, 5.956, 21.804], [1.701, 5.882, 19.44], [6.91, 9.446, 19.428], [3.185, 0.694, 19.901], [3.414, 4.204, 22.082], [5.882, 0.797, 19.438], [3.173, 5.754, 17.897], [2.001, 2.455, 21.599], [5.591, 2.302, 17.205], [2.047, 4.2, 23.556], [4.366, 7.692, 18.207], [3.416, 0.703, 22.082], [8.662, 4.205, 22.096], [10.107, 0.704, 23.616], [9.776, 2.456, 21.804], [0.752, 9.45, 23.189], [5.519, 9.402, 17.775], [8.664, 0.704, 22.094], [2.047, 0.701, 23.553], [9.139, 4.592, 16.063], [9.652, 7.778, 18.298], [1.998, 5.959, 21.603], [10.105, 7.701, 23.62], [7.249, 2.459, 21.61], [8.278, 6.264, 18.004], [1.506, 5.396, 15.257], [2.994, 5.99, 15.972], [4.802, 9.215, 14.848], [6.383, 1.8, 15.54], [6.556, 0.037, 15.202], [3.111, 9.341, 18.175], [0.564, 6.382, 17.76], [5.838, 4.045, 19.361], [10.498, 5.832, 16.08], [8.127, 2.375, 14.847], [7.995, 3.748, 13.526], [9.27, 2.802, 16.276], [1.312, 0.125, 16.078], [9.252, 7.251, 15.921], [3.815, 7.595, 16.133], [8.632, 9.124, 14.507], [1.162, 6.153, 12.756], [6.661, 7.717, 15.235], [0.138, 9.944, 14.952]]}, "structure_after_r2SCAN": {"cell_angstrom": [10.5, 10.5, 29.0], "elements": "O O O O Si O O Si Si Si O O Si O O O O Si Si O O O O O Si Si O Si O O O O O Si Si Si O Si Si Si Si O O O O O O Si O O O O O O O O O O Si Si Si O O Si O O Si O O O Si O O O O O Hf O O Hf O O O O Hf O O O O O O O Hf O Hf O Hf O O Hf O O Hf Hf Hf Hf O Hf Hf O O Hf O O Hf O O O O O O Hf Hf O Hf O O O O O Hf Hf Hf O O Hf O Hf O O Hf O O O O O Ga Pr Ga O O O O Ga O Ga Ga Ga O O Pr O O O", "tags": "10110100000110001001000101100101011111111000110110010101111011101001000121111222212212211111221112221112111221121212212121112112121222221221122211111111111111111111", "positions_angstrom": [[5.645, 2.509, 14.194], [8.428, 9.501, 7.526], [1.226, 2.378, 9.73], [2.188, 6.944, 10.401], [6.46, 1.243, 6.05], [8.539, 8.225, 12.288], [7.334, 5.438, 5.767], [0.918, 10.482, 6.564], [5.293, 10.36, 8.294], [8.407, 6.592, 6.225], [3.147, 2.494, 6.133], [9.502, 4.843, 12.949], [7.232, 8.082, 11.425], [2.041, 4.934, 6.103], [6.105, 4.55, 8.016], [6.341, 0.931, 7.642], [5.038, 10.28, 9.858], [0.314, 2.493, 8.376], [7.405, 8.448, 8.222], [1.846, 9.788, 10.153], [0.814, 1.424, 7.286], [8.409, 8.034, 5.394], [5.873, 8.886, 7.833], [4.668, 5.252, 10.232], [0.693, 5.272, 6.971], [5.167, 10.341, 11.438], [5.542, 1.312, 11.919], [3.574, 0.929, 6.178], [9.287, 2.164, 8.77], [5.408, 2.804, 9.827], [3.861, 0.274, 7.654], [3.751, 10.03, 12.145], [2.281, 0.068, 5.666], [0.499, 9.387, 9.327], [2.289, 7.182, 11.993], [0.323, 4.978, 12.083], [7.23, 3.401, 11.77], [0.781, 6.568, 9.695], [9.034, 1.245, 10.069], [5.435, 4.076, 14.194], [2.181, 10.02, 11.719], [7.872, 6.982, 7.717], [10.147, 10.115, 5.615], [5.003, 0.852, 5.38], [6.142, 9.208, 12.058], [10.415, 7.927, 9.682], [0.218, 3.897, 7.635], [6.438, 2.276, 10.981], [1.611, 0.987, 12.072], [9.927, 5.966, 6.2], [1.153, 6.205, 8.198], [6.405, 6.672, 11.609], [7.592, 0.254, 5.389], [1.75, 8.646, 12.475], [3.555, 4.084, 8.143], [7.464, 1.164, 10.326], [3.878, 6.973, 12.278], [4.886, 4.719, 12.815], [0.858, 2.212, 11.322], [6.264, 4.364, 6.385], [4.996, 5.886, 11.692], [9.806, 10.363, 9.796], [10.539, 5.387, 10.515], [4.898, 4.13, 9.057], [9.751, 1.917, 11.381], [6.743, 2.852, 5.935], [3.355, 4.049, 6.518], [1.171, 3.58, 12.09], [0.94, 9.397, 7.768], [4.732, 4.597, 5.829], [8.635, 9.6, 5.917], [7.43, 8.428, 9.844], [4.743, 9.34, 21.366], [8.636, 9.379, 17.507], [0.591, 1.675, 16.547], [8.498, 4.06, 19.54], [7.682, 6.094, 15.791], [7.512, 0.594, 23.126], [2.214, 9.338, 21.16], [0.972, 2.34, 22.748], [7.511, 7.596, 23.137], [4.518, 4.474, 15.475], [7.511, 4.089, 23.132], [5.068, 4.094, 23.174], [4.503, 0.512, 17.735], [5.068, 7.588, 23.177], [4.747, 2.342, 21.361], [8.633, 7.707, 19.544], [8.631, 0.596, 19.514], [6.964, 4.714, 14.394], [6.123, 5.768, 17.217], [3.428, 2.359, 17.585], [6.217, 2.341, 22.754], [9.99, 9.34, 21.369], [4.684, 3.976, 17.654], [6.123, 7.542, 19.181], [7.37, 2.366, 18.991], [5.07, 0.593, 23.177], [7.463, 5.849, 21.176], [6.215, 9.34, 22.758], [0.811, 7.639, 19.391], [3.369, 7.476, 19.48], [9.896, 0.489, 17.908], [0.966, 5.841, 22.75], [2.055, 2.465, 19.097], [1.971, 9.327, 19.115], [0.709, 9.428, 17.408], [3.628, 7.591, 21.645], [6.211, 5.842, 22.758], [0.938, 4.036, 18.897], [0.882, 0.729, 19.215], [8.876, 7.592, 21.659], [3.484, 0.242, 15.734], [7.461, 9.342, 21.172], [7.305, 5.74, 19.082], [4.746, 5.843, 21.358], [10.324, 4.094, 23.179], [8.641, 2.057, 17.358], [2.265, 7.594, 23.124], [3.438, 4.097, 19.496], [9.992, 5.844, 21.364], [1.928, 5.785, 19.027], [7.179, 9.325, 18.987], [3.407, 0.579, 19.485], [3.632, 4.092, 21.642], [6.12, 0.638, 19.07], [3.445, 5.687, 17.549], [2.218, 2.343, 21.16], [5.998, 2.267, 17.024], [2.265, 4.088, 23.117], [4.616, 7.591, 17.809], [3.633, 0.591, 21.643], [8.879, 4.093, 21.657], [10.325, 0.592, 23.177], [9.994, 2.344, 21.365], [0.97, 9.338, 22.75], [5.775, 9.295, 17.316], [8.882, 0.592, 21.654], [2.265, 0.589, 23.114], [9.429, 4.534, 15.734], [9.925, 7.694, 17.888], [2.215, 5.847, 21.164], [10.322, 7.589, 23.181], [7.467, 2.347, 21.171], [8.577, 6.164, 17.63], [1.79, 5.155, 14.957], [3.249, 5.855, 15.631], [5.123, 9.182, 14.633], [6.811, 1.737, 15.369], [6.962, -0.006, 14.97], [3.38, 9.245, 17.76], [0.877, 6.338, 17.33], [6.066, 3.976, 19.071], [10.784, 5.763, 15.676], [8.484, 2.312, 14.552], [8.186, 3.668, 13.295], [9.674, 2.766, 15.949], [1.656, 0.214, 15.696], [9.566, 7.204, 15.568], [4.082, 7.452, 15.731], [8.873, 9.149, 14.359], [1.268, 6.154, 12.676], [6.944, 7.666, 14.973], [0.387, 10.156, 14.623]]}, "notes_on_the_results": {"known_limit": "Where our DFT code holds a lanthanide's 4f shell in the core, it uses pslibrary's PAW files with an added f projector. That projector was set by agreement with VASP, so a repeat in VASP isn't wholly independent. "}, "run_times": ["melt and quench of 2 cells with the learned potential PET-MAD, 64 runs (164 atoms): 2,189 to 5,315 s each on 4 vCPUs (AMD EPYC, Intel Xeon).", "r²SCAN relaxation in our DFT code, 127 runs (164 atoms): 112 to 1,288 s each on 16 vCPUs (AMD EPYC, Intel Xeon).", "HSE06 single point in our DFT code, 4 runs (164 atoms): 423 to 804 s each on 16 vCPUs (AMD EPYC, Intel Xeon).", "r²SCAN relaxation in our DFT code (164 atoms): 599 s on 16 vCPUs (AMD EPYC)."]}